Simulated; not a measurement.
{"formula": "Cr2TaSe6", "space_group": "C2/m", "property": "plasma frequency and Fermi velocity", "method": {"name": "r²SCAN+rVV10", "program": "The DFT code and BoltzTraP2 26.3.1", "known_error": "In our tests on 28 metals, its plasma frequencies missed the measured ones by 13% in the median and were mostly too high, most of all in the magnets Fe and FeSn, at 1.7 and 2.6 times the measured."}, "notes": ["BoltzTraP2 interpolated the bands from 6464 irreducible k-points. The sums over the Fermi surface are at 300 K, without spin–orbit coupling. The plasma frequency is Drude's, unscreened. All electrons are taken to have one mean free path λ, which isn't calculated. Correlations that make electrons heavier are left out.", "These are the figures of the magnetic order that is given, and can change much with that order.", "The remaining notes are on the crystal's structure and ground state.", "Without a U, r²SCAN+rVV10 can turn an insulating sulfide or selenide with moments into a metal, as r²SCAN did GaV₄S₈ in our tests, though most such metals had no gap in HSE06 either.", "r²SCAN+rVV10 can give a metal moments that are too large, or that the real one lacks, and can choose the wrong order."], "caution": "The crystal's structure or ground state is in some doubt; see the notes after the results.", "structure": {"cell": {"a": 15.904, "b": 3.531, "c": 7.401, "beta": 107.54}, "sites": [["Cr", "4i", 0.3351, 0, 0.6712], ["Ta", "2a", 0, 0, 0], ["Se", "4i", 0.168, 0, 0.0879], ["Se", "4i", 0.1712, 0, 0.572], ["Se", "4i", 0.5015, 0, 0.747]], "relaxed_in": "r²SCAN+rVV10", "starting_structure": "a calculated one from the Alexandria database"}, "values": {"plasma_frequency_eV": 1.96, "rms_fermi_velocity_1e5_m_per_s": 3.12, "resistivity_times_mean_free_path_1e-16_ohm_m2": 43.3, "lowest_plasma_frequency_eV": 1.13, "highest_plasma_frequency_eV": 2.52, "resistivity_times_mean_free_path_along_best_axis_1e-16_ohm_m2": 26.5, "resistivity_times_mean_free_path_along_worst_axis_1e-16_ohm_m2": 109, "spin_polarisation_of_current_percent": 4}, "ground_state": {"method": "r²SCAN+rVV10", "program": "dft", "energy_above_hull_meV_per_atom": 26, "magnetic_order": "ferromagnetic", "kind_of_order_is_decided_in_this_method": false}, "notes_on_the_results": {"notes": ["The plasma frequency is 2.52 eV along b, 1.96 at 26° from [101] and 1.13 at 15° from [10−1], with a root mean square of 1.96.", "The resistivity times λ is 26.5 × 10⁻¹⁶ Ω m² along b, 44.5 at 28° from [101] and 109 at 13° from [10−1], with a harmonic mean of 43.3.", "The mean plasma frequency is 1.41 eV for the majority spin and 1.35 eV for the minority spin, which add in squares. In these sums the two spins have 0.23 and 0.10 states per eV and atom, with root-mean-square velocities of 2.71 and 3.89 × 10⁵ m/s. With one relaxation time, the current's spin polarisation is 4%, in favour of the majority spin.", "The remaining notes are on the crystal's structure and ground state.", "The magnetic order is undecided, since the lowest states are too close to rank with confidence."]}, "run_times": {"this_property": ["r²SCAN+rVV10 single point with band energies, 20 runs (9 atoms, 640 k-points, spin-polarised): from 28 s (bands at 320 k-points) to 68 s (bands at 718 k-points) on 16 vCPUs (AMD EPYC), summing to 16 min.", "BoltzTraP2, band interpolation and Boltzmann transport, 4 runs (9 atoms, 10 bands): from 4 s (112 irreducible k-points) to 22 s (2,269 irreducible k-points) on 4 vCPUs (AMD EPYC), summing to 36 s.", "BoltzTraP2, band interpolation and Boltzmann transport (9 atoms, 10 bands, 6,464 irreducible k-points): 1.9 min on 32 vCPUs (AMD EPYC).", "Together these used 5.4 vCPU-hours."]}}